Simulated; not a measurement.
{"formula": "CsSnSbS3", "space_group": "P2_1/m", "property": "Mössbauer parameters", "of": {"nucleus": "119Sn"}, "method": {"name": "r²SCAN+rVV10", "program": "dft", "known_error": "In our tests its isomer shifts missed 27 measured ones by 0.12 mm/s on average, and its splittings were typically a quarter off, and too large for tin(II)."}, "notes": ["The parameters are for atoms at rest. Velocities are for the γ ray of 23.87 keV. The splitting has the sign of eQVzz, for the excited level's tabulated quadrupole moment Q of −132 mb (Stone, IAEA, INDC(NDS)-0833, 2021).", "The isomer shift is against CaSnO₃ or SnO₂, from the density at the nucleus by a straight line that is fitted to the measured shifts of 27 sites. How well it ranks similar crystals hasn't been tested.", "Spin–orbit coupling is left out, which can move the gradients at and beside Sn and Sb. In our tests it moved some heavy elements' by next to nothing, and Bi's in Bi₂Se₃ by over half.", "The remaining notes are on the crystal's structure and ground state.", "The gap in r²SCAN+rVV10 is typically 20 to 30% too narrow, by our tests."], "caution": "The crystal's structure or ground state is in some doubt; see the notes after the results.", "structure": {"cell": {"a": 7.121, "b": 4.038, "c": 12.172, "beta": 82.99}, "sites": [["Cs", "2e", 0.1923, 0.25, 0.1495], ["Sn", "2e", 0.7526, 0.25, 0.483], ["Sb", "2e", 0.3776, 0.25, 0.7844], ["S", "2e", 0.1152, 0.25, 0.678], ["S", "2e", 0.4547, 0.25, 0.3838], ["S", "2e", 0.7325, 0.25, 1.0871]], "relaxed_in": "r²SCAN+rVV10", "starting_structure": "a calculated one from the Alexandria database"}, "values": {"sites": {"Sn": {"isomer_shift_mm_per_s": 3.42, "quadrupole_splitting_mm_per_s": 1.41, "Vzz_1e21_V_per_m2": -17.0, "asymmetry": 0.0, "Vzz_axis": "towards a neighbouring S"}}}, "ground_state": {"method": "r²SCAN+rVV10", "program": "dft", "energy_above_hull_meV_per_atom": 40, "magnetic_order": "none"}, "notes_on_the_results": {"notes": ["By Löwdin's projections, Sn's valence shell holds 1.81 s and 1.73 p electrons, of which the p orbital along the axis of Vzz holds 0.67 electrons, and the two across it 0.53 each on average. These counts move charge from anions to cations, so they compare only between sites with like neighbours, and to about 0.03 electron. In our tests an imbalance of under 0.2 electron followed the gradient poorly. In a few test crystals an s electron was worth about +3.6 mm/s of shift, and a p electron −0.4.", "The remaining notes are on the crystal's structure and ground state.", "The crystal's relaxation moved far from the starting structure.", "The crystal's strongest bonds, judged by their lengths, formed layers before its relaxation, and now form a three-dimensional network."]}, "run_times": {"this_property": ["r²SCAN+rVV10 single point with electric field gradients (12 atoms, 135 k-points): 19 s on 16 vCPUs (Intel Xeon).", "r²SCAN+rVV10 single point (12 atoms, 135 k-points): 14 s on 16 vCPUs (Intel Xeon).", "Together these used 8.8 vCPU-minutes."]}}